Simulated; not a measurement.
{"formula": "WO3", "space_group": "P-42_1m", "property": "a calculation that gave no result", "of": {"calculation": "band gap's change with temperature"}, "method": {"name": "the non-adiabatic theory of Allen, Heine and Cardona, with r²SCAN's electrons and harmonic phonons from displaced atoms in a supercell", "program": "VASP 6.6.1, and our DFT code for the ground state and the response to a field"}, "notes": ["The remaining notes are on the crystal's structure and ground state.", "The gap in r²SCAN is typically 20 to 30% too narrow, by our tests."], "structure": {"cell": {"a": 7.563, "c": 3.901}, "sites": [["W", "4e", 0.2309, 0.7309, 0.0599], ["O", "4e", 0.2437, 0.7437, 0.5093], ["O", "8f", 0.0057, 0.2509, 0.005]], "relaxed_in": "r²SCAN", "starting_structure": "a calculated one from the Materials Project"}, "ground_state": {"method": "r²SCAN", "program": "our DFT code", "energy_above_hull_meV_per_atom": 0, "magnetic_order": "none"}, "notes_on_the_results": {"notes": ["In VASP's runs for the vibrations, its electrons didn't reach self-consistency within our tolerance and number of steps."]}, "run_times": {"this_calculation": ["Our DFT code, r²SCAN single point (16 atoms, 72 k-points): 11 s on 4 vCPUs (AMD EPYC).", "Our DFT code, r²SCAN DFPT permittivity and Born charges with their ground state (16 atoms, 72 k-points, further k-points of its own for the field's response): 33 s on 16 vCPUs (AMD EPYC).", "The learned potential PET-OMAD, relaxation, and quasi-harmonic phonons in supercells (16-atom unit cell): 88 s on 4 vCPUs (Intel Xeon).", "The learned potential PET-MAD, relaxation, and quasi-harmonic phonons in supercells (16-atom unit cell): 2.1 min on 4 vCPUs (Intel Xeon)."]}}